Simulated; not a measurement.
{"formula": "Ga3AsTeSe2", "space_group": "Cm", "property": "orbital make-up of the electronic states", "method": {"name": "r²SCAN+rVV10, with Löwdin's projections of the states", "program": "our DFT code", "known_error": "In our tests on 61 crystals, our DFT code and VASP agreed within 0.05 eV on a centre and 1 point on a share nine times in ten, but another choice of orbitals often changes a share by 10 to 60% of itself, and typically moves a centre by 0.1 eV, or by 0.3 for an early metal's d and 0.7 for a metal's p."}, "notes": ["Our DFT code projects the states on free atoms' orbitals, made orthogonal by Löwdin's method, and our own script averages over energy, so counts and shares are approximate.", "A shell's centre is the mean energy of the middle 80% of its filled states, over all its element's atoms, and its marks are the means around their 10% and 90% points. Its count includes its share of the bonds, so a formally empty shell has one too.", "Energies are from the valence-band top, and states are counted down to −17 eV. A shell may have gaps between its marks, so its centre is a mean and needn't be a level. Weight in a distant band can pull a mark far out, and the centre too.", "The shares of the highest filled and the lowest empty state are means over any states that are degenerate with them. Those within 0.3 eV can differ, since a flatter band nearby can outweigh that state.", "The rest of the states lies in shells that aren't named, such as most elements' outer s, or in no orbital, as between the atoms.", "These states are calculated without spin–orbit coupling, which would split Se 4p and Te 5p."], "caution": "The crystal's structure or ground state is in some doubt; see the notes after the results.", "values": {"filled_shells": {"Ga 4s": {"electrons_per_atom": 1.1, "centre_eV": -7.41, "lower_mark_eV": -13.0, "upper_mark_eV": -4.3}, "Ga 4p": {"electrons_per_atom": 1.8, "centre_eV": null, "lower_mark_eV": null, "upper_mark_eV": -1.9}, "As 4s": {"electrons_per_atom": 1.4, "centre_eV": -11.33, "lower_mark_eV": -13.0, "upper_mark_eV": -6.9}, "As 4p": {"electrons_per_atom": 3.6, "centre_eV": -3.43, "lower_mark_eV": -6.9, "upper_mark_eV": -1.4}, "Te 5s": {"electrons_per_atom": 1.7, "centre_eV": -11.26, "lower_mark_eV": -12.6, "upper_mark_eV": -5.4}, "Te 5p": {"electrons_per_atom": 4.1, "centre_eV": -3.03, "lower_mark_eV": -6.3, "upper_mark_eV": -1.1}, "Se 4p": {"electrons_per_atom": 4.4, "centre_eV": -2.98, "lower_mark_eV": -6.2, "upper_mark_eV": -0.9}}, "shares_within_0.3_eV_of_the_valence_band_top_percent": {"Se 4p": 74, "Te 5p": 12, "As 4p": 10, "Ga 4p": 2, "the rest": 2}, "shares_within_0.3_eV_of_the_conduction_band_bottom_percent": {"Ga 4s": 42, "Se 4p": 15, "Ga 4p": 13, "As 4s": 9, "As 4p": 4, "Te 5p": 3, "the rest": 13}, "shares_of_the_highest_filled_state_percent": {"Se 4p": 68, "Te 5p": 20, "As 4p": 10, "the rest": 2}, "shares_of_the_lowest_empty_state_percent": {"Ga 4s": 47, "Se 4p": 12, "Ga 4p": 12, "As 4s": 11, "As 4p": 2, "Te 5p": 2, "the rest": 13}}, "structure": {"cell": {"a": 13.237, "b": 3.976, "c": 6.844, "beta": 98.49}, "sites": [["Ga", "2a", 0, 0, 0], ["Ga", "2a", 0.2351, 0, 0.7787], ["Ga", "2a", 0.4878, 0, 0.5057], ["As", "2a", 0.4241, 0, 0.8233], ["Te", "2a", 0.6863, 0, 0.53], ["Se", "2a", 0.1786, 0, 0.0853], ["Se", "2a", 0.9208, 0, 0.3093]], "relaxed_in": "r²SCAN+rVV10", "starting_structure": "a calculated one, made by putting other elements into a structure from the Materials Project or the Crystallography Open Database and relaxing it with the learned potential PET-OMat"}, "ground_state": {"method": "r²SCAN+rVV10", "program": "our DFT code", "energy_above_hull_meV_per_atom": 27, "magnetic_order": "none"}, "notes_on_the_results": {"notes": ["Part of Ga 4p lies far down, among the s bands, which pull its lower mark down to −12.8 eV, and can pull its centre too, which comes out at −5.33 eV, so neither is given as a value.", "The remaining notes are on the crystal's structure and ground state.", "In r²SCAN+rVV10, a gap as narrow as this crystal's is often half the real one, or less."]}, "run_times": {"this_property": ["Our DFT code, r²SCAN+rVV10 single point with density of states (7 atoms, 320 k-points, 1,800-point k-mesh for the density of states): 49 s on 16 vCPUs (AMD EPYC)."]}}